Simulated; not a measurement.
{"formula": "YAu4Sn2", "space_group": "R-3m", "property": "Bader charges", "method": {"name": "r²SCAN, with Bader's analysis of the density", "program": "our DFT code", "known_error": "In our tests on over 100 crystals, our DFT code's and VASP's mean charges of an element differed by 0.01 e in the median, and by about 0.3 e at most, in perchlorates, where our DFT code's match a calculation with all the electrons."}, "notes": ["Sites are numbered by element in the order of the structure's list, and are given only where an element's atoms differ by 0.05 e or more.", "A Bader charge is not an oxidation state: in a salt it's usually smaller, and in an alloy it also counts how the atoms share the space.", "Our own script averages the atoms' charges, and gives any maximum of the density on a bond between two like atoms of a non-metal or metalloid to those atoms.", "Electrons between the atoms, as in an electride, count as an atom's unless the density has a maximum there.", "The values leave out spin–orbit coupling."], "structure": {"cell": {"a": 4.616, "c": 25.097}, "sites": [["Y", "3a", 0, 0, 0], ["Au", "6c", 0, 0, 0.1346], ["Au", "6c", 0, 0, 0.3936], ["Sn", "6c", 0, 0, 0.2438]], "relaxed_in": "r²SCAN", "starting_structure": "a calculated one from the Alexandria database"}, "values": {"mean_charges_e": {"Y": 1.82, "Au": -0.75, "Sn": 0.6}, "charges_of_unlike_sites_e": {"Au1": -0.48, "Au2": -1.03}, "mean_basin_volumes_Å3": {"Y": 15.4, "Au": 25.1, "Sn": 19.3}}, "ground_state": {"method": "r²SCAN", "program": "our DFT code", "energy_above_hull_meV_per_atom": 91, "magnetic_order": "none"}, "run_times": {"this_property": ["Our DFT code, r²SCAN single point with Bader charges (7 atoms, 578 k-points): 17 s on 4 vCPUs (AMD EPYC)."]}}